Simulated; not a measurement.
{"formula": "PbVO2(SeO3)F", "space_group": "Pbca", "property": "an insulator's band gap by Slater's half-occupation idea, a semilocal stand-in for GW", "method": {"name": "the DFT-1/2 method, starting from the crystal as relaxed in r²SCAN", "program": "VASP 6.6.1; Quantum ESPRESSO 7.5 for the free atoms' tabulated potentials", "run_in": "PBEsol-1/2", "in_general": "Ferreira, Marques and Teles's method (2008) adds to PBEsol the change in an atom's potential on losing half an electron, cut off to give the widest gap. It is self-consistent, without spin–orbit coupling. Against Tran and Blaha's measured gaps (2017), ours average 0.3 eV too wide for 32 semiconductors (at worst 1.0), and too narrow for five wide-gap oxides (0.5), seven wide-gap halides (1.0), and copper(I) oxide and halides (0.9). Quantum ESPRESSO's atomic code gives that change in the potential, and VASP the levels. Our own scripts trim the change, add it to the PAW data, choose the shells and radii, and find the band edges.", "caveats": ["Its base functional and its rule for d shells were kept here partly because the alternatives overshot measured gaps further, and this crystal may have been among those compared."]}, "caution": "Some of these results are doubtful; see the notes after them.", "values": {"band_gap_in_PBEsol-1/2_in_eV": 3.45, "excess_of_the_least_direct_gap_over_the_band_gap_in_PBEsol-1/2_in_eV": 0}, "structure": {"cell": {"a": 8.159, "b": 12.974, "c": 9.848}, "sites": [["Pb", "8c", 0.1463, 0.1744, 0.2387], ["V", "8c", 0.0821, 0.5969, 0.9492], ["Se", "8c", 0.1733, 0.5884, 0.5517], ["O", "8c", 0.0463, 0.016, 0.3732], ["O", "8c", 0.1323, 0.6074, 0.3873], ["O", "8c", 0.139, 0.1515, 0.5669], ["O", "8c", 0.1766, 0.6676, 0.8386], ["O", "8c", 0.2313, 0.0409, 0.055], ["F", "8c", 0.0974, 0.7011, 0.0999]], "relaxed_in": "r²SCAN", "starting_structure": "a measured one from the Crystallography Open Database"}, "notes_on_the_results": {"notes": ["Band gap in PBEsol-1/2, by VASP, on the structure that r²SCAN gave: 3.45 eV, direct, at the zone-boundary point k = (0, 0, 0.5). Here k is in the reciprocal axes of the conventional cell.", "In plain PBEsol, the valence top's projection on the atoms' orbitals is 62% O p and 24% Pb s. Pb 6s and F 2p each held at least a quarter of the top at a later stage, once another shell had been corrected. Half an electron was taken from each of O 2p, Pb 6s and F 2p.", "The radii were scanned on a coarser k-mesh, where plain PBEsol gives a gap of 2.81 eV. Each shell was scanned with the other kept shells corrected. With O 2p's potential cut off at 1.08, 1.26 and 1.48 Å, the gap is 3.36, 3.46 and 3.41 eV, against 2.93 without it, so 1.30 Å was taken, at the peak of a curve through those. With Pb 6s's potential cut off at 2.07, 2.42 and 2.83 Å, the gap is 3.46, 3.46 and 3.45 eV, against 2.81 without it, so 2.37 Å was taken, at the peak of a curve through those. With F 2p's potential cut off at 0.89, 1.04 and 1.22 Å, the gap is 3.46, 3.46 and 3.46 eV, against 3.32 without it, so 1.06 Å was taken, at the peak of a curve through those.", "With the correction, Se 4p holds 10% of the top on that mesh, short of the quarter from which a shell is corrected. Correcting it too, with a quarter of an electron from each bonded shell, would give 3.35 eV there, in place of 3.46. That threshold is only a convention, and a like crystal may fall on its other side.", "With the correction, the projection is 63% O p at the valence top, and 80% V d and 15% O p at the conduction bottom.", "Band gap in r²SCAN itself, by our DFT code in the ground state: 3.01 eV, direct, at Γ."]}, "run_times": {"this_calculation": ["VASP, PBEsol-1/2 ground state and band-edge search, with the coarser runs that choose the correction (72 atoms, 12 k-points): 3.6 h on 60 vCPUs (AMD EPYC)."]}}